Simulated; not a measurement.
{"formula": "Mg2Al3CrS8", "space_group": "R-3m", "property": "band gap", "method": {"name": "HSE06, without phonons or spin–orbit coupling", "program": "dft", "known_error": "In our tests on 44 magnetic insulators of 3d metals, HSE06 missed the measured gap, mostly an edge of absorption, by 0.7 eV on average, and was usually too wide."}, "notes": ["Whether the gap is direct is judged in the zone of the magnetic cell, which is twice as large as the crystal's primitive cell and folds its bands.", "HSE06 can open a false gap in a magnetic chalcogenide, pnictide or intermetallic compound of V, Cr, Fe, Co or Ni that is really a metal, or make a real gap far too wide: in one of our tests three times the measured one.", "Excitations within a partly filled d shell can absorb light far below this gap.", "The remaining notes are on the crystal's structure and ground state.", "r²SCAN can choose the wrong magnetic order, or give one to a crystal that really has none."], "values": {"band_gap_eV": 3.05, "gap_type": "indirect", "least_direct_gap_eV": 3.24}, "structure": {"cell": {"a": 7.184, "c": 17.699}, "sites": [["Mg", "6c", 0, 0, 0.3742], ["Al", "9d", 0.5, 0, 0.5], ["Cr", "3a", 0, 0, 0], ["S", "6c", 0, 0, 0.238], ["S", "18h", 0.1507, 0.8493, 0.0876]], "relaxed_in": "r²SCAN", "starting_structure": "a calculated one from the Materials Project"}, "ground_state": {"method": "r²SCAN", "program": "dft", "energy_above_hull_meV_per_atom": 12, "band_gap_eV": 2.33, "magnetic_order": "antiferromagnetic"}, "run_times": {"this_property": ["HSE06 single point with band energies (28 atoms, 16 k-points, bands at 2 k-points, spin-polarised): 51 s on 16 vCPUs (AMD EPYC)."]}}